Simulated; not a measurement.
{"formula": "Li2PaSnSe4", "space_group": "P2/m", "property": "Bader charges", "method": {"name": "r²SCAN, with Bader's analysis of the density", "program": "our DFT code", "known_error": "In our tests on over 100 crystals, our DFT code's and VASP's mean charges of an element differed by 0.01 e in the median, and by about 0.3 e at most, in perchlorates, where our DFT code's match a calculation with all the electrons."}, "notes": ["Sites are numbered by element in the order of the structure's list, and are given only where an element's atoms differ by 0.05 e or more.", "A Bader charge is not an oxidation state: in a salt it's usually smaller, and in an alloy it also counts how the atoms share the space.", "Our own script averages the atoms' charges, and gives any maximum of the density on a bond between two like atoms of a non-metal or metalloid to those atoms.", "The remaining notes are on the crystal's structure and ground state.", "A partly filled 5f shell has several states in r²SCAN, and a calculation can end in one that is up to 0.1 eV per atom above the lowest, with another gap and another ranking of the magnetic orders.", "r²SCAN puts the filled 5f levels of protactinium too high and the empty ones too low, so the real gap may be much wider than r²SCAN's.", "r²SCAN can choose the wrong magnetic order, or give one to a crystal that really has none."], "caution": "The crystal's structure or ground state is in some doubt; see the notes after the results.", "structure": {"cell": {"a": 6.854, "b": 4.173, "c": 7.344, "beta": 110.21}, "sites": [["Li", "1a", 0, 0, 0], ["Li", "1f", 0, 0.5, 0.5], ["Pa", "1e", 0.5, 0.5, 0], ["Sn", "1g", 0.5, 0, 0.5], ["Se", "2m", 0.2454, 0, 0.7564], ["Se", "2n", 0.246, 0.5, 0.2327]], "relaxed_in": "r²SCAN", "starting_structure": "a calculated one from the Alexandria database"}, "values": {"mean_charges_e": {"Li": 0.91, "Pa": 2.08, "Sn": 0.96, "Se": -1.22}, "charges_of_unlike_sites_e": {"Se1": -1.24, "Se2": -1.19}, "mean_basin_volumes_Å3": {"Li": 4.3, "Pa": 21.5, "Sn": 22.9, "Se": 36.0}}, "ground_state": {"method": "r²SCAN", "program": "our DFT code", "energy_above_hull_meV_per_atom": null, "magnetic_order": "antiferromagnetic"}, "notes_on_the_results": {"notes": ["The remaining notes are on the crystal's structure and ground state.", "The ground state's moments on protactinium are the spins alone, without the orbital moments that spin–orbit coupling brings. The real moments on protactinium, and their order, may be quite different, or they may vanish.", "The f electrons can settle in several states here, and a plain start needn't reach the lowest. So after a first relaxation and search of the magnetic orders, our DFT code searched for it, on coarse settings and with no symmetry imposed. The r²SCAN structure and order were then found again, starting from that search's orbitals. A lower state may still exist, as in a larger cell. The crystal isn't compared with competing phases, since their orbitals weren't searched in that way. The ground state wasn't run with spin–orbit coupling, since such a run can't be started from chosen orbitals here."]}, "run_times": {"this_property": ["Our DFT code, r²SCAN single point with Bader charges (16 atoms, 120 k-points, spin-polarised): 12 min on 4 vCPUs (Intel Xeon)."]}}